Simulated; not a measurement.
{"formula": "SrCaYRuO6", "space_group": "Pc", "property": "refractive index and optical absorption", "method": {"name": "r²SCAN by independent particles, moved to HSE06's gap, without excitons, local fields, phonons or spin–orbit coupling", "program": "dft", "known_error": "We have no test on magnets, and in our tests on 54 other crystals with direct gaps over 1.2 eV, it missed the refractive index measured below the gap by 3% on average."}, "notes": ["In a magnet one shift for all transitions is crude, and those within an ion's own shell, which colour many such crystals, are missing.", "The onsets share the error of HSE06's gap. In our one test on a magnet of a 4d or 5d metal HSE06's gap was about 2 eV wider than the measured one, and in 44 magnetic insulators of 3d metals it missed by 0.7 eV on average.", "The remaining notes are on the crystal's structure and ground state.", "r²SCAN can choose the wrong magnetic order, or give one to a crystal that really has none."], "caution": "The crystal's structure or ground state is in some doubt; see the notes after the results.", "values": {"refractive_index_at_long_wavelengths": 2.21, "electronic_permittivity": 4.88, "refractive_index_at_589_nm": 2.34, "refractive_index_at_589_nm_by_polarisation": {"nearly perpendicular to the bc plane": 2.32, "at 3° from c": 2.35, "along b": 2.36}, "birefringence_at_long_wavelengths": 0.027, "birefringence_at_589_nm": 0.042, "abbe_number": 8.6, "onset_of_direct_absorption_at_1_per_μm_eV": 2.82, "onset_above_band_gap_eV": 0.02, "onset_of_direct_absorption_at_10_per_μm_eV": 3.11, "direct_absorption_at_589_nm_per_μm": 0, "efficiency_of_an_ideal_solar_cell_0.5_μm_thick_by_direct_absorption_percent": 6.7}, "structure": {"cell": {"a": 5.656, "b": 5.798, "c": 9.804, "beta": 124.66}, "sites": [["Sr", "2a", 0, 0.21, 0], ["Ca", "2a", 0.4732, 0.3051, 0.5002], ["Y", "2a", 0.7402, 0.2457, 0.2508], ["Ru", "2a", 0.2392, 0.251, 0.7491], ["O", "2a", 0.014, 0.4519, 0.7938], ["O", "2a", 0.1139, 0.031, 0.3035], ["O", "2a", 0.3864, 0.4794, 0.1994], ["O", "2a", 0.4707, 0.0652, 0.6989], ["O", "2a", 0.5531, 0.2866, 0.9822], ["O", "2a", 0.9033, 0.2246, 0.5179]], "relaxed_in": "r²SCAN", "starting_structure": "a calculated one from the Materials Project"}, "ground_state": {"method": "r²SCAN", "program": "dft", "energy_above_hull_meV_per_atom": 17, "magnetic_order": "antiferromagnetic"}, "notes_on_the_results": {"notes": ["Every transition is moved up by 1.29 eV, which makes the least direct gap 2.82 eV, as in HSE06. That is also its band gap, to within 0.02 eV.", "The transition across r²SCAN's least direct gap is weak: its Kane energy 2|p|²/m is 0.02 eV, as a mean over polarisations. No transition at that point up to 3.0 eV higher has a mean Kane energy of 1 eV.", "The polarisations' onsets lie close together: their spread, from where one reaches 1 per μm to where all do, is 0.03 eV.", "Up to 10 eV, the mean ε₂, smoothed, has peaks of 3.8 at 3.2 eV, 6.2 at 4.4 eV, 4.2 at 7.4 eV and 6.3 at 8.6 eV.", "Sunlight (AM1.5G) offers 3.1 mA/cm² above the band gap of 2.81 eV, of which a film 500 nm thick on a mirror, with no reflection at its front, absorbs 2.9. With only the radiative loss of a perfect absorber with that gap, a film's efficiency would be 6.7%.", "The remaining notes are on the crystal's structure and ground state.", "In rougher runs, whose k-points may differ, another magnetic order has nearly the lowest one's energy, and a gap in r²SCAN that is about 0.3 eV narrower.", "Without a U, the gap in r²SCAN of a compound with moments on an open d shell can be several times too narrow.", "The ground state leaves out spin–orbit coupling, which is strong on Ru, and can change or remove the moments, and with them the order and any gap."]}, "run_times": {"this_property": ["HSE06 single point with band energies (40 atoms, 16 k-points, bands at 5 k-points, spin-polarised): 1.8 min on 32 vCPUs (AMD EPYC).", "r²SCAN single point with independent-particle optics (40 atoms, 75 k-points, 195 empty bands, spin-polarised): 48 min on 16 vCPUs (AMD EPYC).", "r²SCAN single point with independent-particle optics (40 atoms, 75 k-points, 1 k-point for the optics, 136 empty bands, spin-polarised): 13 min on 4 vCPUs (Intel Xeon 6975P-C).", "Together these used 15 vCPU-hours."]}}